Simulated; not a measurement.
{"formula": "KH2At", "space_group": "P2_1/m", "property": "relaxed structure and formation energy", "method": {"name": "r²SCAN+rVV10", "program": "our DFT code", "known_error": "On layered crystals in our tests, it missed measured formation enthalpies by 0.08 eV per atom and volumes by 1.9% on average."}, "notes": ["The values with spin–orbit coupling rest on a further run, with no atom moved. All the others leave it out. In our tests on six compounds, our DFT code and VASP differed by 0.01 eV per atom on average in the coupling's effect on the formation energy.", "The hull is built from a list of measured and predicted phases of these elements, in the same method. Most of those were relaxed by a learned potential and then loosely by DFT, which in a few left the potential's cell as it was.", "The formation energy leaves out zero-point energy, which matters with so much hydrogen.", "The formation energy is relative to bcc K, H₂ molecules and solid At₂ (a calculated form, as the solid has never been made).", "Our list of phases has no other structure of this formula, so none was compared.", "Nearly all the compounds of At from which the hull is built are copies of like elements' compounds, so a missing competing phase is likelier than usual.", "Spin–orbit coupling, left out unless a result names it, is strong in At. In our r²SCAN tests it raised four astatides' formation energies by 0.2 eV per At atom, lowered KAtF₄'s by as much, and narrowed the astatides' gaps by up to 0.9 eV.", "Astatine has no stable isotope, so this crystal is radioactive.", "The gap in r²SCAN+rVV10 is typically 20 to 30% too narrow, by our tests.", "With spin–orbit coupling a gap in r²SCAN+rVV10 is usually too narrow, so it needn't be nearer the real one than the gap without."], "values": {"formation_energy_eV_per_atom": -0.708, "energy_above_hull_meV_per_atom": 39, "band_gap_eV": 4.16, "gap_is_direct": true, "least_direct_gap_eV": 4.16, "density_g_per_cm3": 3.49, "volume_Å3_per_atom": 29.87, "magnetic_order": "none", "formation_energy_with_spin_orbit_eV_per_atom": -0.65, "band_gap_with_spin_orbit_eV": 3.39, "least_direct_gap_with_spin_orbit_eV": 3.4, "dimensions_of_bonding": 2, "is_polar": false, "nearest_neighbours_Å": {"H–H": 0.75, "K–H": 2.98, "H–At": 3.5}, "neighbours": {"K": "2 H at 2.98 Å (14° apart) and 5 At at 3.57 Å", "H": "1 H at 0.75 Å and 1 K at 2.98 Å", "At": "2 H at 3.50 Å and 5 K at 3.57 Å"}, "lowest_mixture_of_other_formulas": [{"formula": "H2", "space_group": "I4/mmm", "share_of_atoms": 0.5, "formation_energy_eV_per_atom": -0.004, "structure_is_from": "the Materials Project"}, {"formula": "KAt", "space_group": "Fm-3m", "share_of_atoms": 0.5, "formation_energy_eV_per_atom": -1.491, "structure_is_by_analogy": true}], "energy_above_that_mixture_meV_per_atom": 39}, "structure": {"cell": {"a": 4.978, "b": 5.108, "c": 9.49, "beta": 98.06}, "sites": [["K", "2e", 0.2991, 0.25, 0.1826], ["H", "4f", 0.3554, 0.677, 0.5377], ["At", "2e", 0.1961, 0.25, 0.8022]], "relaxed_in": "r²SCAN+rVV10", "before_relaxation": {"source": "a guess, made by putting other elements into another crystal's structure, with its cell estimated from like compounds, by learned potentials and a fit to DFT's volumes", "space_group": "P2_1/m", "cell": {"a": 5.059, "b": 5.395, "c": 9.485, "beta": 90.8}, "sites": [["K", "2e", 0.2496, 0.25, 0.2095], ["H", "4f", 0.2533, 0.6807, 0.5538], ["At", "2e", 0.2515, 0.25, 0.8237]]}}, "notes_on_the_results": {"notes": ["DFT reaches this structure both by itself and after a learned potential has taken the relaxation's first steps. No distortion of lower symmetry was looked for, except any that an order of spins or orbitals brings, so the crystal may be unstable against one.", "The strongest bonds, judged by their lengths, form layers, and the shortest contact between those is H–H at 2.48 Å.", "No moments survive from a start with parallel spins.", "The band gap is direct, at the zone-boundary point k = (0, 0, 0.5). The valence bands are as high at Γ, to within 0.01 eV. Here k is in the reciprocal axes of the conventional cell."]}, "run_times": {"relaxation_and_ground_state": ["The learned potential PET-MAD, first guess at the structure, which DFT may not use (8 atoms): 18 s on 4 vCPUs (AMD EPYC).", "Our DFT code, r²SCAN+rVV10 single point, 3 runs (8 atoms): from 17 s (24 k-points) to 46 s (36 k-points, spin-polarised) on 4 vCPUs (Intel Xeon), summing to 1.7 min.", "Our DFT code, r²SCAN+rVV10 relaxation, unconverged (8 atoms, 36 k-points, 30 steps): 9.2 min on 4 vCPUs (Intel Xeon).", "Our DFT code, r²SCAN+rVV10 relaxation, unconverged (8 atoms, 168 k-points, 30 steps): 2.1 min on 16 vCPUs (AMD EPYC).", "Our DFT code, r²SCAN+rVV10 relaxation, 5 runs (8 atoms): from 40 s (36 k-points, 2 steps) to 9.5 min (48 k-points, 29 steps) on 4 vCPUs (Intel Xeon), summing to 18 min.", "Our DFT code, r²SCAN+rVV10 relaxation (8 atoms, 168 k-points, 2 steps): 14 s on 16 vCPUs (AMD EPYC).", "Our DFT code, r²SCAN+rVV10 single point with band energies (8 atoms, 40 k-points, bands at 96 k-points): 12 s on 16 vCPUs (Intel Xeon).", "Our DFT code, r²SCAN+rVV10 single point with band energies (8 atoms, 40 k-points, bands at 11 k-points): 20 s on 4 vCPUs (Intel Xeon).", "Our DFT code, r²SCAN+rVV10+SOC single point with band energies, 2 runs (8 atoms, 24 k-points): 16 s (bands at 12 k-points) and 2.0 min (with a search for the band edges over many further k-points) on 16 vCPUs (Intel Xeon).", "Together these used 3.3 vCPU-hours."]}}